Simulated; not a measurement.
{"formula": "Hg4Te3S", "space_group": "P-4m2", "property": "surface energy and work function", "of": {"face": "(1 0 0)", "terminations": ["Hg2TeS, with Hg2Te2 at 2.26 Å beneath it as cut", "Hg2Te2, with Hg2TeS at 2.26 Å beneath it as cut"]}, "method": {"name": "r²SCAN+rVV10 on a slab", "program": "dft", "known_error": "In our r²SCAN tests, work functions were 0.2 eV too low on average and up to 0.7 (37 faces of 16 crystals), and five elements' mean surface energies within 21% of measurement; compounds' are untested."}, "notes": ["The surface stress is rough: in our test on one face of a metal, it went from 0.8 to 1.9 N/m with the mesh and the thickness.", "The cut breaks 5.3 Hg–Te (2.81 to 2.82 Å) and 1.8 Hg–S (2.61 Å) bonds per nm², for the two new faces together.", "The slab's two sides differ, so its energy and stress are their means, and any pair of numbers is in the order of the terminations.", "The slab is bare and stoichiometric. A learned potential (PET-OMat) chose its cut and starting positions, from which r²SCAN+rVV10 relaxed it, with its middle held. A reconstruction may have been missed, and no other thickness was tried.", "The values leave out spin–orbit coupling."], "caution": "Some of these results are doubtful; see the notes after them.", "values": {"mean_surface_energy_J_per_m2": 0.26, "work_function_eV": null, "mean_tensile_surface_stress_averaged_over_directions_N_per_m": 0.3, "outer_atoms_move_out_from_slab_middle_A": [{"Hg": -0.52, "Te": 0.32, "S": -0.05}, {"Hg": {"least": -0.79, "greatest": -0.53}, "Te": {"least": 0.19, "greatest": 0.35}}]}, "structure": {"cell": {"a": 4.521, "c": 12.639}, "sites": [["Hg", "2g", 0, 0.5, 0.1328], ["Hg", "2g", 0, 0.5, 0.6036], ["Te", "1a", 0, 0, 0], ["Te", "2f", 0.5, 0.5, 0.2648], ["S", "1d", 0, 0, 0.5]], "relaxed_in": "r²SCAN+rVV10", "starting_structure": "a calculated one, made by putting other elements into a structure from the Materials Project or the Crystallography Open Database and relaxing it with the learned potential PET-OMat", "slab": {"atoms": 24, "thickness_A": 13.6, "surface_cell": {"a": 4.52, "b": 12.64, "gamma": 90.0}}}, "ground_state": {"method": "r²SCAN+rVV10", "program": "dft", "energy_above_hull_meV_per_atom": 30, "magnetic_order": "none"}, "notes_on_the_results": {"notes": ["The crystal has next to no gap, but the slab has one of 0.39 eV, and its Fermi level is taken at the middle of that. So its levels are unreliable, and aren't given as values.", "The atoms of so soft a crystal can stay where the learned potential left them, with forces under the limit, so the outer atoms' moves are unsure.", "Another cut of this face gives 0.35 J/m², as the mean of its two sides.", "The remaining notes are on the crystal's structure and ground state.", "The ground state's bands, in r²SCAN+rVV10, touch or overlap only slightly, and that functional can close a real gap."]}, "run_times": {"this_property": ["The learned potential PET-OMat, first guess at the structure, which DFT may not use (8 atoms): 12 s on 4 vCPUs (AMD EPYC).", "The learned potential PET-OMat, screening and relaxations of candidate slabs, 3 runs (at most 112 atoms): from 23 s (1 face) to 4.0 min (14 faces) on 16 vCPUs (AMD EPYC), summing to 5.3 min.", "r²SCAN+rVV10 relaxation in a fixed cell, 5 runs (cell with vacuum): from 30 s (16 atoms, 36 k-points, 5 steps) to 2.2 min (32 atoms, 18 k-points, 8 steps) on 16 vCPUs (AMD EPYC), summing to 6.0 min.", "r²SCAN+rVV10 single point, 8 runs: from 25 s (16 atoms, 81 k-points, cell with vacuum) to 93 s (24 atoms, 60 k-points, cell with vacuum) on 16 vCPUs (AMD EPYC), summing to 6.8 min.", "r²SCAN+rVV10 single point with band energies, 4 runs (cell with vacuum): from 36 s (16 atoms, 81 k-points, bands at 13 k-points) to 1.8 min (24 atoms, 60 k-points, bands at 18 k-points) on 16 vCPUs (AMD EPYC), summing to 4.5 min.", "Together these used 6.1 vCPU-hours.", "These runs were for 5 cuts of its faces together."]}}